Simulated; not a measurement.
{"formula": "Rb2LiBaCl5", "space_group": "Cmc2_1", "property": "spin–orbit splittings at the band edges", "method": {"name": "r²SCAN with spin–orbit coupling", "program": "dft", "known_error": "In our tests on 11 semiconductors with no atom heavier than tellurium, r²SCAN's split-off energies were typically 5% under the measured ones (in Carrier and Wei, arXiv:cond-mat/0403409), while its gaps are usually too narrow, and its spin splittings have had only one test against measurement (Sakano et al., arXiv:1205.3005)."}, "notes": ["The bands, and so the gap, were made self-consistent with spin–orbit coupling, with no atom moved.", "The remaining notes are on the crystal's structure and ground state.", "The gap of a halide in r²SCAN+rVV10 is typically 25 to 35% too narrow, by our tests."], "caution": "The crystal's structure or ground state is in some doubt; see the notes after the results.", "values": {"r²SCAN_gap_without_the_coupling_eV": 5.8, "r²SCAN_gap_with_the_coupling_eV": 5.78, "valence_top_at": "Γ", "conduction_bottom_at": "Γ", "valence_spin_splitting_meV": 0, "valence_spin_splitting_coefficient_α_eV_Å": "under 0.05", "conduction_spin_splitting_meV": 0, "conduction_spin_splitting_coefficient_α_eV_Å": "under 0.05"}, "structure": {"cell": {"a": 4.688, "b": 17.802, "c": 11.86}, "sites": [["Rb", "4a", 0, 0.1771, 0], ["Rb", "4a", 0, 0.1695, 0.3053], ["Li", "4a", 0, 0.5058, 0.3794], ["Ba", "4a", 0, 0.0832, 0.6565], ["Cl", "4a", 0.5, -0.0419, 0.68], ["Cl", "4a", 0, 0.3669, 0.9875], ["Cl", "4a", 0, 0.362, 0.321], ["Cl", "4a", 0, 0.2548, 0.6545], ["Cl", "4a", 0.5, 0.5043, 0.9155]], "relaxed_in": "r²SCAN+rVV10", "starting_structure": "a calculated one from the Alexandria database"}, "ground_state": {"method": "r²SCAN+rVV10", "program": "dft", "energy_above_hull_meV_per_atom": 13, "magnetic_order": "none"}, "notes_on_the_results": {"notes": ["Without the coupling, neither edge is a threefold level that lies clear of the other bands, so no split-off energy is given.", "Spins at the valence edge: the band's two branches lie within 1 meV of each other. Near Γ they have no splitting that is linear in k, or one with a coefficient under 0.05 eV Å. The fit gives about 0.007, which is too small to be resolved here.", "Spins at the conduction edge: the band's two branches lie within 1 meV of each other. Near Γ they have no splitting that is linear in k, or one with a coefficient under 0.05 eV Å.", "The remaining notes are on the crystal's structure and ground state.", "The crystal's relaxation moved far from the starting structure."]}, "run_times": {"this_property": ["r²SCAN single point, 2 runs (18 atoms): 14 s (24 k-points) and 33 s (96 k-points) on 4 vCPUs (Intel Xeon).", "r²SCAN single point with band energies (18 atoms, 24 k-points, bands at 48 k-points): 19 s on 16 vCPUs (Intel Xeon).", "r²SCAN single point with band energies (18 atoms, 24 k-points, bands at 8 k-points): 18 s on 4 vCPUs (Intel Xeon).", "r²SCAN+SOC single point with band energies (18 atoms, 24 k-points, with a search for the band edges over many further k-points): 2.9 min on 16 vCPUs (Intel Xeon).", "Together these used 56 vCPU-minutes."]}}